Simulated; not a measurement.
{"formula": "Ni2SeS", "space_group": "Cmm2", "property": "phonon spectrum", "method": {"name": "harmonic phonons by finite displacements in r²SCAN", "program": "The DFT code for the forces and phonopy 4.13 for the interpolation, with our own scripts for the force constants and sums", "known_error": "In our tests on crystals that r²SCAN makes metals without moments, the entropy at 298 K was typically 2% from the measured one and at worst 13% too low (13 crystals), the highest optical frequency at Γ, without any longitudinal shift, typically 4% and at worst 14% (14), and the zone's boundary wasn't tested."}, "notes": ["The force constants are from frozen waves at 6 distinct wavevectors, on a superlattice that is at least 10 Å across.", "The electrons are smeared by 0.15 eV, which weakens any anomaly that comes from the Fermi surface.", "The sums over the modes are given whether or not the crystal survives to each temperature, and leave out anharmonicity, thermal expansion and the electrons' part.", "The k-points can move a metal's low modes far: in our tests a denser mesh raised one by half in one metal, and made a large imaginary one real in another.", "An instability that the Fermi surface causes between the calculated wavevectors could be missed, as could a weak one to a uniform strain.", "The Debye temperature is that of a Debye spectrum with the same mean frequency, and can lie far from the usual one, which rests on the sound waves.", "The dispersion's lines are in the reciprocal axes of the conventional cell, and run from Γ up to the wave that doubles the primitive cell. A point with * is interpolated, which is least sure for the lowest branches, and can make a real mode imaginary.", "Wavevectors q are in the reciprocal axes of the conventional cell."], "structure": {"cell": {"a": 7.246, "b": 7.423, "c": 5.175}, "sites": [["Ni", "2a", 0, 0, 0], ["Ni", "2a", 0, 0, 0.4963], ["Ni", "4c", 0.25, 0.25, 0.0201], ["Se", "4d", 0.2665, 0, 0.748], ["S", "4e", 0, 0.2383, 0.2512]], "relaxed_in": "r²SCAN", "starting_structure": "a calculated one from the Open Quantum Materials Database"}, "values": {"has_imaginary_modes": false, "highest_frequency_cm-1": 340, "optical_frequencies_at_gamma_cm-1": [93, 96, 103, 133, 135, 139, 171, 175, 189, 206, 218, 225, 230, 243, 275, 326, 326, 327, 331, 334, 339], "frequencies_at_zone_boundary_cm-1": {"q = (1/2, 1/2, 1/2)": [43, 72, 76, 81, 85, 87, 114, 137, 140, 155, 156, 185, 205, 213, 219, 230, 238, 257, 313, 317, 322, 327, 335, 339], "q = (1, 0, 0)": [46, 72, 75, 76, 85, 100, 120, 127, 143, 144, 154, 190, 214, 218, 221, 226, 241, 248, 318, 325, 326, 327, 330, 333], "q = (1/2, 1/2, 0)": [46, 48, 71, 77, 85, 87, 133, 133, 137, 150, 176, 178, 208, 212, 222, 227, 244, 260, 317, 317, 322, 330, 336, 338], "q = (0, 0, 1/2)": [47, 47, 73, 77, 85, 88, 126, 131, 144, 147, 172, 185, 206, 211, 227, 227, 231, 269, 313, 320, 323, 326, 332, 340], "q = (1, 0, 1/2)": [58, 59, 59, 76, 84, 99, 108, 113, 120, 157, 166, 172, 217, 220, 226, 227, 235, 243, 318, 320, 323, 325, 330, 336]}, "dispersion_cm-1": {"(ζ, 0, 0)": {"ζ = 0": [0, 0, 0, 93, 96, 103, 133, 135, 139, 171, 175, 189, 206, 218, 225, 230, 243, 275, 326, 326, 327, 331, 334, 339], "ζ = 1/4*": [21, 21, 42, 85, 89, 97, 133, 136, 140, 166, 175, 182, 206, 219, 224, 228, 242, 270, 320, 324, 326, 333, 333, 338], "ζ = 1/2*": [42, 44, 65, 76, 79, 87, 133, 136, 140, 159, 166, 178, 208, 220, 224, 224, 241, 259, 318, 320, 323, 331, 333, 336], "ζ = 3/4*": [47, 63, 68, 82, 82, 85, 129, 133, 141, 148, 155, 186, 212, 220, 220, 226, 242, 250, 319, 320, 322, 330, 332, 334], "ζ = 1": [46, 72, 75, 76, 85, 100, 120, 127, 143, 144, 154, 190, 214, 218, 221, 226, 241, 248, 318, 325, 326, 327, 330, 333]}, "(0, ζ, 0)": {"ζ = 0": [0, 0, 0, 93, 96, 103, 133, 135, 139, 171, 175, 189, 206, 218, 225, 230, 243, 275, 326, 326, 327, 331, 334, 339], "ζ = 1/4*": [24, 25, 38, 89, 92, 101, 133, 136, 138, 168, 175, 188, 206, 216, 225, 229, 244, 272, 326, 326, 326, 329, 335, 338], "ζ = 1/2*": [46, 47, 70, 78, 82, 96, 132, 132, 141, 162, 167, 187, 209, 213, 226, 226, 244, 263, 322, 325, 325, 328, 334, 335], "ζ = 3/4*": [56, 65, 67, 76, 90, 92, 125, 128, 143, 152, 156, 189, 213, 215, 222, 227, 243, 253, 319, 325, 325, 328, 331, 334], "ζ = 1": [46, 72, 75, 76, 85, 100, 120, 127, 143, 144, 154, 190, 214, 218, 221, 226, 241, 248, 318, 325, 326, 327, 330, 333]}, "(0, 0, ζ)": {"ζ = 0": [0, 0, 0, 93, 96, 103, 133, 135, 139, 171, 175, 189, 206, 218, 225, 230, 243, 275, 326, 326, 327, 331, 334, 339], "ζ = 1/8*": [16, 16, 27, 90, 93, 100, 133, 135, 140, 171, 172, 189, 206, 217, 225, 230, 241, 274, 324, 325, 326, 330, 333, 339], "ζ = 1/4*": [31, 31, 54, 83, 87, 94, 132, 133, 143, 162, 172, 187, 206, 214, 226, 231, 236, 272, 320, 323, 326, 328, 332, 340], "ζ = 3/8*": [42, 43, 76, 77, 80, 88, 128, 131, 146, 151, 172, 186, 206, 212, 227, 230, 231, 270, 315, 320, 325, 326, 332, 340], "ζ = 1/2": [47, 47, 73, 77, 85, 88, 126, 131, 144, 147, 172, 185, 206, 211, 227, 227, 231, 269, 313, 320, 323, 326, 332, 340]}}, "density_of_states": {"bin_width_cm-1": 20, "percent_of_modes": [0, 1, 6, 9, 8, 1, 10, 5, 7, 2, 8, 11, 4, 2, 0, 6, 19, 0]}, "mean_frequency_cm-1": 194, "mean_frequency_by_element_cm-1": {"Ni": 178, "Se": 151, "S": 268}, "debye_temperature_of_the_mean_frequency_K": 372, "widest_gap_cm-1": 38, "branch_groups": [{"branches": 12, "range_cm-1": [0, 190], "kinetic_energy_percent": {"Ni": 59, "Se": 28, "S": 12}}, {"branches": 6, "range_cm-1": [205, 275], "kinetic_energy_percent": {"Ni": 53, "Se": 43}}, {"branches": 6, "range_cm-1": [313, 340], "kinetic_energy_percent": {"S": 71, "Ni": 29}}], "zero_point_energy_meV_per_atom": 36.0, "vibrational_free_energy_meV_per_atom": {"50 K": 35, "100 K": 32, "200 K": 14, "298 K": -14, "600 K": -142, "1000 K": -371}, "vibrational_entropy_J_per_K_mol_atoms": {"50 K": 3.7, "100 K": 10.7, "200 K": 23.0, "298 K": 31.7, "600 K": 48.3, "1000 K": 60.9}, "isochoric_heat_capacity_J_per_K_mol_atoms": {"50 K": 6.6, "100 K": 14.0, "200 K": 20.8, "298 K": 22.9, "600 K": 24.4, "1000 K": 24.7}, "isochoric_specific_heat_at_298_K_J_per_g_K": 0.4, "mean_on_site_force_constant_N_per_m": {"Ni": 135, "Se": 131, "S": 153}, "rms_displacement_along_one_axis_at_298_K_Å": {"Ni": 0.109, "Se": 0.108, "S": 0.107}, "rms_displacement_along_one_axis_at_0_K_Å": {"Ni": 0.047, "Se": 0.044, "S": 0.052}, "rms_displacement_by_axis_at_298_K_Å": {"Ni": {"a": 0.105, "b": 0.112, "c": 0.11}, "Se": {"a": 0.101, "b": 0.112, "c": 0.11}, "S": {"a": 0.105, "b": 0.108, "c": 0.107}}}, "ground_state": {"method": "r²SCAN", "program": "dft", "energy_above_hull_meV_per_atom": 91, "magnetic_order": "none"}, "notes_on_the_results": {"notes": ["The zone's boundary is listed only where a wave doubles the cell. The softest mode there has 51% of its kinetic energy on Ni, 37% on Se and 11% on S. Ni moves furthest."]}, "run_times": {"this_property": ["r²SCAN single point, 64 runs (spin-polarised): from 34 s (8 atoms, 768 k-points) to 8.1 min (16 atoms, 384 k-points) on 16 vCPUs (AMD EPYC), summing to 3.2 h.", "phonopy, phonon spectrum and thermal properties from given force constants (8 atoms): 1 s on 4 vCPUs (Intel Xeon).", "phonopy, phonon density of states from given force constants (8 atoms): 1 s on 4 vCPUs (Intel Xeon).", "phonopy, phonon dispersion from given force constants (8 atoms): 1 s on 4 vCPUs (Intel Xeon).", "Together these used 52 vCPU-hours."]}}